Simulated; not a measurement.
{"film": "amorphous In–Zn oxide (In:Zn = 1:1)", "defect": "one H in an oxygen vacancy", "method": "Plane-wave PAW DFT in VASP 6.6.1, with the potentials In_d, Ga_d_GW, Zn, O and H, at 450 eV, in a periodic amorphous cell of about 72 metal atoms, made self-consistent at the one k-point (¼, ¼, ¼). Each run begins with a rough one in PBEsol, which in a charged cell gives a BRMIX warning, as it starts from neutral atoms. Every run is a single point at a structure that r²SCAN relaxed in our DFT code, in a cell that a learned potential had quenched. A defect's structure is a minimum from a search about one site. It needn't be the lowest there, nor its charge the stable one. The cell has one defect for about 100 O, and a uniform background cancels any charge. Its O are matched to the perfect film's by the least movement, which also names any vacant site, and a distance from the defect is from the nearest of that site and its H. r²SCAN and LAK are meta-GGAs, and HSE06 is a screened hybrid. A hyperfine coupling, as ESR or ENDOR sees it, is between the cell's one unpaired electron and a nucleus, with the atoms at rest, scalar relativity and no spin–orbit coupling. It has an isotropic (Fermi contact) part and a dipolar one, and its principal values include both. The core's polarisation is included for O, and left out for the metals. The nuclear g-factors are 5.586 for ¹H, −0.758 for ¹⁷O, 1.231 for ¹¹⁵In, 1.344 for ⁶⁹Ga and 0.350 for ⁶⁷Zn, from PySCF's table. An atom's spin is that within its own sphere, so the atoms' spins add up to less than one, and H's small sphere holds only about 37% of a neutral H atom's. The spread is the share of the atoms over which the spin lies, by the participation ratio of their spins' sizes. The pattern's standard deviation is that in field of all the ESR lines together, resolved splittings included, from the couplings of all the cell's In, Ga and H, taken as those isotopes, over all directions, at a g of 2 and in a much greater field. It isn't one line's width, and where one nucleus gives most of it, ESR may see separate lines. In, Ga and Zn count as bonded to O within 2.65, 2.35 and 2.5 Å, and to H within 2.45, 2.2 and 2.25, and H to O within 1.3.", "film's_making": "The film is modelled by 7 cubic, periodic and stoichiometric cells of 162 atoms, with no surface and no hydrogen of their own. A learned potential cooled each from a melt, at 10 K/ps from 1,900 to 700 K, at no pressure. 5 more of this film's cells were dropped for beginning to crystallise. r²SCAN relaxed the cells to zero pressure, though a cube keeps a shear stress of about 1 GPa, and aged them: it put a vacancy (neutral, and +2) or a proton at each O, or a hydride beside each metal atom, relaxed, undid that and relaxed again, and kept any form that was over 0.04 eV lower with no O–O or metal–metal bond. A wider search can still find lower ones. A sputtered or ALD film isn't made so, and its structure may differ.", "known_errors": "Such a form is almost never the stable one, and many sites have none. Of about 2,100, 99% lay over the mean of the two neighbouring charges in HSE06, and a neutral H atom by 1.7 to 3.2 eV. In eight small radicals in r²SCAN, each element's largest principal values were on average within 3% of those of PySCF with all electrons. In another, whose spin lies in a p orbital of O, r²SCAN's isotropic part there was 50% too large, and HSE06's 4%. At a Zn with spin in its d shell, the core's term that is left out can exceed the isotropic coupling. In six defects' cells in r²SCAN, four k-points moved the largest isotropic coupling by at most 3%, though in three the gap closed, so a larger cell, which wasn't tried, might not hold the electron so. LAK's and HSE06's values are at r²SCAN's structure, and would differ at their own. No second code has repeated a film.", "lab_check": "Against the largest principal values at ten nuclei, of interstitial Zn in ZnSe, H in CaF₂, muonium in MgO and the radicals ZnH, GaO and InO, HSE06's median miss was 5%, with eight within 30%, which passes our bars of 15% and three quarters. r²SCAN's was 5%, and LAK's 6%. But the only Ga and In among them, in GaO and InO, were 46 and 68% too small in HSE06, 30 and 44% in r²SCAN, and 10 and 12% in LAK. We found no measured coupling of a vacancy, or in a film.", "series": "Hyperfine couplings: single H atoms in oxygen vacancies in amorphous In–Zn oxide (In:Zn = 1:1)", "cell": {"name": "cell 1, site 97", "atoms_with_no_defect": "In36 Zn36 O90", "side_Å": 12.82, "film's_density_g/cm³": 6.32}, "charge": "0", "hydrogen_is": "H on metal", "metals_about_the_vacant_site_in_the_perfect_film": "In2Zn", "atoms_within_4_Å_of_the_defect_or_described_below,_by_their_numbers_in_this_cell,_xyz_in_Å": "the vacant site: 0.09 -0.18 -0.20; H 161: 0.00 0.00 0.00; Zn 57: -1.38 0.86 0.40; In 34: 1.40 1.44 -0.35; O 102: -0.58 2.66 -0.12; O 140: -1.98 -2.04 -0.39; In 21: 1.43 -1.56 1.92; O 151: 1.66 1.53 1.80; O 78: 1.04 1.59 -2.42; O 117: 3.15 0.09 -0.07; O 158: -1.76 0.98 -2.47; In 16: -0.13 0.02 -3.43; O 160: -3.24 0.32 0.17; O 79: -1.67 1.75 2.20; In 28: -2.86 -0.76 -1.78; Zn 37: 0.05 1.38 3.12; Zn 51: -0.86 2.69 -1.96; Zn 43: -3.12 -1.66 1.10; O 90: -0.14 -2.73 2.55; O 145: 1.53 -1.13 -3.52; Zn 38: 3.51 -1.81 -0.16; O 81: 0.43 -3.85 -1.50; O 72: 2.45 -3.13 0.91; Zn 56: -1.38 -3.76 -0.93; In 11: 1.61 3.65 1.93; In 7: 4.20 -3.84 2.13; In 12: 1.15 -4.02 3.87", "about_this_form": ["A wider search in r²SCAN has since found a lower form at this site and charge.", "In r²SCAN this form's highest filled level lies over the conduction edge or within 0.3 eV of it, so in a larger cell the band may take its electrons."], "electrons": "one more than O²⁻, OH⁻, H⁻ and H₂ need", "spin's_spread": {"r²SCAN": 0.03, "LAK": 0.027, "HSE06": 0.023}, "atom_with_the_most_spin_in_its_sphere": {"r²SCAN": "In 21", "LAK": "In 21", "HSE06": "In 21"}, "nuclei,_which_are_any_H_and_the_atoms_with_the_most_spin_or_contact_density": [{"nucleus": "¹H of atom 161", "neighbours_(and_how_many_O_each_metal_has)": "Zn at 1.68 Å (3 O), In at 2.04 Å (5 O); nearest O at 2.72 and 2.87 Å", "spin_in_s,_p_and_d": {"r²SCAN": "0.014 0.001 0.000", "LAK": "0.013 0.001 0.000", "HSE06": "0.012 0.001 0.000"}, "isotropic_coupling_MHz": {"r²SCAN": 55.8, "LAK": 53.0, "HSE06": 47.0}, "principal_values_MHz": {"r²SCAN": [52.8, 53.0, 61.5], "LAK": [49.9, 50.1, 59.1], "HSE06": [43.6, 43.8, 53.5]}}, {"nucleus": "¹¹⁵In of atom 21", "neighbours": "O at 2.05, 2.13 and 2.21 Å; nearest metal Zn at 2.95 Å", "from_the_defect_Å": 2.86, "in_the_perfect_film": "O at 2.05, 2.09, 2.15, 2.19 and 2.28 Å; nearest metal Zn at 2.96 Å", "moved_from_there_Å": 1.94, "spin_in_s,_p_and_d": {"r²SCAN": "0.219 0.096 -0.008", "LAK": "0.241 0.106 -0.014", "HSE06": "0.260 0.095 -0.004"}, "isotropic_coupling_MHz": {"r²SCAN": 7072, "LAK": 7878, "HSE06": 7496}, "principal_values_MHz": {"r²SCAN": [6984, 6986, 7246], "LAK": [7775, 7778, 8081], "HSE06": [7401, 7403, 7684]}}, {"nucleus": "¹⁷O of atom 72", "neighbours_(and_how_many_O_each_metal_has)": "Zn at 2.00 Å (4 O), In at 2.12 Å (6 O), In at 2.13 Å (3 O), In at 2.25 Å (6 O)", "from_the_defect_Å": 3.93, "in_the_perfect_film": "Zn at 1.96 Å (4 O), In at 2.13 Å (6 O), In at 2.19 Å (5 O), In at 2.54 Å (6 O)", "moved_from_there_Å": 0.27, "spin_in_s,_p_and_d": {"r²SCAN": "0.005 0.041 0.000", "LAK": "0.005 0.046 0.000", "HSE06": "0.006 0.043 0.000"}, "isotropic_coupling_MHz": {"r²SCAN": -47.8, "LAK": -47.7, "HSE06": -52.5}, "principal_values_MHz": {"r²SCAN": [-39.3, -39.6, -64.4], "LAK": [-39.1, -39.2, -64.7], "HSE06": [-43.3, -43.6, -70.4]}}, {"nucleus": "¹⁷O of atom 90", "neighbours_(and_how_many_O_each_metal_has)": "Zn at 2.00 Å (4 O), In at 2.05 Å (3 O), In at 2.18 Å (6 O), In at 2.26 Å (6 O)", "from_the_defect_Å": 3.74, "in_the_perfect_film": "Zn at 2.03 Å (4 O), In at 2.09 Å (5 O), In at 2.19 Å (6 O), In at 2.27 Å (6 O)", "moved_from_there_Å": 0.18, "spin_in_s,_p_and_d": {"r²SCAN": "0.004 0.041 0.000", "LAK": "0.004 0.045 0.000", "HSE06": "0.005 0.042 0.000"}, "isotropic_coupling_MHz": {"r²SCAN": -37.9, "LAK": -38.5, "HSE06": -41.6}, "principal_values_MHz": {"r²SCAN": [-29.1, -29.8, -54.9], "LAK": [-29.8, -30.2, -55.6], "HSE06": [-32.4, -33.0, -59.3]}}, {"nucleus": "⁶⁷Zn of atom 57", "neighbours": "O at 1.94, 2.03 and 2.03 Å; H at 1.68 Å; nearest metal In at 2.94 Å", "from_the_defect_Å": 1.68, "in_the_perfect_film": "O at 1.95, 1.96, 2.00 and 2.04 Å; nearest metal Zn at 3.03 Å", "moved_from_there_Å": 0.06, "spin_in_s,_p_and_d": {"r²SCAN": "0.004 0.006 0.003", "LAK": "0.005 0.006 0.003", "HSE06": "0.004 0.005 0.002"}, "isotropic_coupling_MHz": {"r²SCAN": 17.7, "LAK": 19.7, "HSE06": 17.7}, "principal_values_MHz": {"r²SCAN": [16.2, 16.6, 20.4], "LAK": [18.1, 18.5, 22.4], "HSE06": [16.4, 16.6, 20.1]}}, {"nucleus": "¹¹⁵In of atom 11", "neighbours": "O at 2.07, 2.08, 2.12, 2.14 and 2.18 Å; nearest metal Zn at 3.00 Å", "from_the_defect_Å": 4.43, "in_the_perfect_film": "O at 2.07, 2.09, 2.11, 2.14 and 2.18 Å; nearest metal Zn at 3.00 Å", "moved_from_there_Å": 0.03, "spin_in_s,_p_and_d": {"r²SCAN": "0.004 0.003 0.001", "LAK": "0.004 0.003 0.001", "HSE06": "0.004 0.003 0.001"}, "isotropic_coupling_MHz": {"r²SCAN": 133, "LAK": 109, "HSE06": 113}, "principal_values_MHz": {"r²SCAN": [130, 130, 139], "LAK": [105, 105, 116], "HSE06": [110, 110, 120]}}, {"nucleus": "¹¹⁵In of atom 7", "neighbours": "O at 2.12, 2.13, 2.18, 2.25, 2.35 and 2.46 Å; nearest metal Zn at 3.00 Å", "from_the_defect_Å": 5.98, "in_the_perfect_film": "O at 2.11, 2.11, 2.17, 2.17, 2.48 and 2.54 Å; nearest metal Zn at 3.10 Å", "moved_from_there_Å": 0.2, "spin_in_s,_p_and_d": {"r²SCAN": "0.003 0.000 0.000", "LAK": "0.002 0.000 0.000", "HSE06": "0.003 0.000 0.000"}, "isotropic_coupling_MHz": {"r²SCAN": 101, "LAK": 65, "HSE06": 89}, "principal_values_MHz": {"r²SCAN": [100, 101, 101], "LAK": [65, 65, 66], "HSE06": [88, 88, 90]}}, {"nucleus": "¹¹⁵In of atom 12", "neighbours": "O at 2.15, 2.20, 2.20, 2.25, 2.25 and 2.26 Å; nearest metal Zn at 2.99 Å", "from_the_defect_Å": 5.7, "in_the_perfect_film": "O at 2.14, 2.19, 2.21, 2.27, 2.28 and 2.36 Å; nearest metal Zn at 3.09 Å", "moved_from_there_Å": 0.29, "spin_in_s,_p_and_d": {"r²SCAN": "0.003 0.000 0.000", "LAK": "0.002 0.000 0.000", "HSE06": "0.002 0.000 0.000"}, "isotropic_coupling_MHz": {"r²SCAN": 79.3, "LAK": 51.5, "HSE06": 69.4}, "principal_values_MHz": {"r²SCAN": [78.6, 78.9, 80.4], "LAK": [51.0, 51.2, 52.4], "HSE06": [68.6, 68.9, 70.6]}}], "ESR_pattern's_standard_deviation_mT": {"whole": {"r²SCAN": 726.1, "LAK": 808.7, "HSE06": 769.5}, "without_the_nucleus_that_adds_most": {"r²SCAN": 23.7, "LAK": 16.8, "HSE06": 20.0}}, "run_times": ["r²SCAN single point with spin, and hyperfine couplings, in VASP (162 atoms): 2,187 s on 16 vCPUs (AMD EPYC).", "LAK single point with spin, and hyperfine couplings, in VASP (162 atoms): 1,449 s on 16 vCPUs (Intel Xeon).", "HSE06 single point with spin, and hyperfine couplings, in VASP (162 atoms): 3,524 s on 32 vCPUs (AMD EPYC)."]}